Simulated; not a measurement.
{"formula": "LuRh2", "space_group": "Fd-3m", "property": "relaxed structure and ground state", "method": {"name": "r²SCAN", "program": "dft", "in_general": "The crystal is relaxed with density functional theory in a plane-wave PAW code, using r²SCAN, a meta-GGA functional, with spin. DFT starts from a learned potential's guess (PET-MAD or PET-OMat) where that lies near the starting structure, and from the starting structure too where the guess goes far. A few collinear magnetic orders are tried wherever a moment survives, and the relaxation keeps the starting symmetry unless such an order lowers it. All this is at 0 K, for perfectly ordered crystals, without zero-point energy, spin–orbit coupling, a Hubbard U or long-range dispersion forces."}, "values": {"volume_Å3_per_atom": 16.99, "density_g_per_cm3": 12.41, "formation_energy_eV_per_atom": -0.79, "cohesive_energy_eV_per_atom": 5.86, "band_gap_eV": 0.0, "magnetic_order": "none"}, "structure": {"origin_choice": 2, "cell": {"a": 7.415}, "sites": [["Lu", "8a", 0.125, 0.125, 0.125], ["Rh", "16d", 0.5, 0.5, 0.5]], "relaxed_in": "r²SCAN", "starting_structure": "a measured one from the Crystallography Open Database", "before_relaxation": {"space_group": "Fd-3m", "origin_choice": 2, "cell": {"a": 7.416}, "sites": [["Lu", "8a", 0.125, 0.125, 0.125], ["Rh", "16d", 0.5, 0.5, 0.5]]}}, "measured": ["Measured at an unlisted temperature: a = 7.416 Å (Transactions of the Metallurgical Society of AIME 236, 1509, 1966; COD 1537888). The relaxed volume is the same."], "notes_on_the_results": {"notes": ["Relaxed LuRh₂: space group Fd-3m, 6 atoms in the primitive cell, 16.99 Å³ per atom, 12.41 g/cm³", "Neighbours: Lu has 12 Rh at 3.07 Å and 4 Lu at 3.21 Å. Rh has 6 Rh at 2.62 Å and 6 Lu at 3.07 Å [icosahedron].", "Formation energy: −0.790 eV per atom, from hcp Lu (space group P6_3/mmc, ferromagnetic in r²SCAN, unlike the real metal; the moments lower it by about 25 meV per atom) and fcc Rh (space group Fm-3m).", "Cohesive energy: 5.86 eV per atom, from free atoms. The elements' own are Lu 4.33, Rh 5.44. The calculated values leave out spin–orbit coupling, which lowers the cohesive energy of this crystal by 0.17 eV per atom, to 5.69. That estimate has only the changes in the elements' own cohesive energies.", "Magnetism: no moments. No lower state came from starting with parallel spins.", "Band gap (r²SCAN): none, so it is a metal. The density of states at the Fermi level, averaged over about 0.1 eV, is 0.51 per eV per atom."]}, "run_times": {"this_calculation": ["r²SCAN single point, 5 runs (6 atoms): from 3 s (7×7×7 k-mesh, light settings) to 10 s (7×7×7 k-mesh, spin-polarised, light settings) on 4 vCPUs, summing to 28 s.", "r²SCAN relaxation (6 atoms, 7×7×7 k-mesh, 4 steps): 4 s on 4 vCPUs (AMD EPYC).", "r²SCAN single point with band energies (6 atoms, 432 k-points, bands at 83 k-points): 14 s on 4 vCPUs (Intel Xeon).", "Together these used 3.1 vCPU-minutes."]}}